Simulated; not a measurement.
{"formula": "Rb3DySc2Te6", "space_group": "C2/m", "property": "band gap", "method": {"name": "HSE06, without phonons or spin–orbit coupling", "program": "our DFT code", "known_error": "In our tests on six semiconductors with 4f electrons in the core, HSE06's gap was narrower than the measured one, mostly an edge of absorption, by 0.35 eV on average and by up to 0.6."}, "notes": ["Spin–orbit coupling, which is left out, may narrow this gap.", "In our tests on 257 tellurides, it took 0.2 eV off the gap in the median, and up to 0.6.", "Real 4f levels can lie within the gap, and absorb light below it.", "The gap with spin–orbit coupling isn't calculated, since our PAW files with 4f electrons in the core are only scalar-relativistic.", "Coordinates of k are in the reciprocal axes of the conventional cell.", "The remaining notes are on the crystal's structure and ground state.", "Dy is calculated as trivalent, with its 4f electrons held in the core, so their moment and levels are left out. Its PAW file is pslibrary's, regenerated with an added f projector that was set by agreement with VASP."], "values": {"band_gap_eV": 1.7, "gap_type": "indirect", "valence_top_at": "Γ", "conduction_bottom_at": "zone-boundary point k = (0, 1, 0)", "least_direct_gap_eV": 2.42, "least_direct_gap_at": "Γ", "band_gap_with_spin_orbit_eV": null}, "structure": {"cell": {"a": 7.555, "b": 13.083, "c": 8.775, "beta": 106.69}, "sites": [["Rb", "2a", 0, 0, 0], ["Rb", "4g", 0, 0.3372, 0], ["Dy", "2d", 0, 0.5, 0.5], ["Sc", "4h", 0, 0.1672, 0.5], ["Te", "4i", 0.2203, 0, 0.6936], ["Te", "8j", 0.2373, 0.3279, 0.6953]], "relaxed_in": "r²SCAN+rVV10", "starting_structure": "a calculated one from the Alexandria database"}, "ground_state": {"method": "r²SCAN+rVV10", "program": "our DFT code", "energy_above_hull_meV_per_atom": 4, "band_gap_eV": 1.25, "magnetic_order_without_4f_moments": "none"}, "run_times": {"this_property": ["Our DFT code, HSE06 single point with band energies (12 atoms, 36 k-points, bands at 5 k-points): 2.6 min on 32 vCPUs (Intel Xeon)."]}}